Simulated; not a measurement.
{"formula": "V6CS2", "space_group": "C2/m", "property": "optical response and colour of a metal", "method": {"name": "r²SCAN", "program": "dft", "known_error": "In our tests on 21 metals, its reflectance near 633 nm missed the measured one by 4 percentage points in the median, but by 19 to 28 in copper, TiN and AuAl₂, and in an earlier test by 38 in VN."}, "notes": ["The spectrum is that of independent particles, without local fields or spin–orbit coupling. The free electrons' damping isn't calculated, but taken as 0.1 eV. The transitions between bands are smeared by 0.1 eV, and their lifetimes, which would smooth peaks and dips, are left out.", "A reflectance is a flat surface's at normal incidence, and the colour is that of its mirror reflection in daylight. They and ε are means over polarisations. The film is free-standing and has that mean ε, and the sunlight is AM1.5G. The sphere is far smaller than the wavelength, and a value for a range is a mean over photon energy.", "The lowest plasmon is taken as the first energy at which ε₁ rises through zero with an ε₂ under 2, or under 5 if that zero is sharp. The strongest peak of energy loss can lie far higher. Over 8 eV ε₁ often grazes zero, so the plasmon can be many eV wide, and another zero could have counted. Its energy hasn't been tested against measurement."], "values": {"unscreened_plasma_energy_of_free_electrons_eV": 3.25, "least_unscreened_plasma_energy_over_polarisations_eV": 2.77, "polarisation_of_plasmon_and_onset": "in the direction in which the crystal conducts best", "lowest_plasmon_eV": 22.99, "interband_onset_eV": null, "reflectance_percent": {"450 nm": 55, "550 nm": 58, "633 nm": 60, "650 nm": 60}, "permittivity_at_633_nm": {"ε1": -1.8, "ε2": 28}, "interband_ε2": {"0.5 eV": 113, "0.75 eV": 62, "1 eV": 45, "1.25 eV": 37, "1.5 eV": 34, "2 eV": 28, "3 eV": 19, "5 eV": 9.3}, "plasmonic_quality_−ε1/ε2_at_633_nm": 0.07, "colour_CIELAB": {"L*": 81, "a*": 1, "b*": 4, "C*": 4}, "sunlight_absorbed_by_an_opaque_piece_percent": 38, "daylight_through_a_10_nm_film_percent": 18, "width_of_hyperbolic_range_eV": 0.0, "absorption_of_a_small_sphere_in_water_um2_per_um3": {"400 to 700 nm": 12, "700 to 1350 nm": 3.9}, "mean_interband_ε2_from_800_to_2500_nm": 52}, "structure": {"cell": {"a": 9.848, "b": 3.068, "c": 7.038, "beta": 90.71}, "sites": [["V", "4i", 0.0439, 0, 0.7144], ["V", "4i", 0.3521, 0, 0.5671], ["V", "4i", 0.3732, 0, 0.9472], ["C", "2a", 0, 0, 0], ["S", "4i", 0.2667, 0, 0.2433]], "relaxed_in": "r²SCAN", "starting_structure": "a calculated one from the Alexandria database"}, "ground_state": {"method": "r²SCAN", "program": "dft", "energy_above_hull_meV_per_atom": 94, "magnetic_order": "none"}, "notes_on_the_results": {"notes": ["The free electrons' plasma energy is 3.25 eV (3.7 along b, 3.2 at 34° from a and 2.8 at 33° from c). The plasmon is given for light polarised in the direction in which the crystal conducts best. That polarisation's ε₁ first rises through zero at 1.38 eV, but with an ε₂ of 35 that is too damped to count as a plasmon. The lowest zero that is sharp, or has little loss, is the plasmon at 22.99 eV.", "For light polarised in the direction in which the crystal conducts best, the ε₂ of the transitions between bands is already over 1 at 0.3 eV, the lowest energy that is looked at, so no onset is given. A clear window, in which it stays under 1 just above the plasmon, is looked for only where the plasmon lies under 5 eV.", "At 633 nm, by axis, ε is −4.0 + 28i along b, −2.2 + 27i at 36° from c and 0.66 + 30i at 36° from a.", "The absorption of a small sphere of it in water has no strong, clear peak between 0.5 and 5 eV, but rises to 54 μm² per μm³ by 5 eV. The sphere's plasmon needs ε₁ near −3.5 and a small ε₂.", "From 0.96 eV to 2.00 eV, ε₁ is negative for one polarisation and positive for another, and that is the widest of several such stretches. But to count as hyperbolic it has to be larger in size than ε₂ in both, and no such range is 0.05 eV wide. Within that stretch it comes nearest at 1.30 eV, where ε is −8.1 + 38i at 31° from c and 7.9 + 36i at 30° from a."]}, "run_times": {"this_property": ["r²SCAN single point with independent-particle optics (9 atoms, 576 k-points, 288-point k-mesh for the optics, 114 bands, k·p interpolation between the k-points): 1.7 min on 4 vCPUs (AMD EPYC)."]}}